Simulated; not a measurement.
{"formula": "La2MgPtO6", "space_group": "R-3", "property": "refractive index and optical absorption", "method": {"name": "r²SCAN by independent particles, moved to HSE06's gap, without excitons, local fields, phonons or spin–orbit coupling", "program": "dft", "known_error": "In our tests on 54 crystals with direct gaps over 1.2 eV, it missed the refractive index measured below the gap by 3% on average, while Abbe numbers were about a quarter too high, and absorption near the edge was often only half the measured."}, "notes": ["If p, d or f levels of Pt form a band edge, spin–orbit coupling mixes them, which can brighten a weak or forbidden transition, though not one that parity forbids. r²SCAN misplaces the f levels of La, so the transitions from or to them are unreliable.", "If this gap lies between the filled and the empty d levels of Pt, excitations within that shell can absorb light far below it.", "The onsets share the error of HSE06's gap. We have no test on such crystals, and in our tests on nine compounds of Pd, Pt or Ir without moments, none an oxide, fluoride or chloride, HSE06 missed the measured gap by 0.3 eV on average, either way.", "Coordinates of k are in the reciprocal axes of the conventional cell.", "The remaining notes are on the crystal's structure and ground state.", "In our tests on compounds of Rh, Ir, Pd, Pt or Au with oxygen or a halogen, the gap in r²SCAN was typically 30 to 50% narrower than HSE06's, which may itself be too wide."], "values": {"refractive_index_at_long_wavelengths": 2.18, "electronic_permittivity": 4.74, "refractive_index_at_589_nm": 2.23, "refractive_index_at_589_nm_by_polarisation": {"across c": 2.25, "along c": 2.19}, "birefringence_at_long_wavelengths": 0.058, "birefringence_at_589_nm": 0.061, "abbe_number": 31, "onset_of_direct_absorption_at_1_per_μm_eV": 4.32, "onset_above_band_gap_eV": 0.32, "onset_of_direct_absorption_at_10_per_μm_eV": 4.57, "direct_absorption_at_589_nm_per_μm": 0, "efficiency_of_an_ideal_solar_cell_0.5_μm_thick_by_direct_absorption_percent": 0.0}, "structure": {"cell": {"a": 5.666, "c": 13.361}, "sites": [["La", "6c", 0, 0, 0.2508], ["Mg", "3a", 0, 0, 0], ["Pt", "3b", 0, 0, 0.5], ["O", "18f", 0.0028, 0.4247, 0.2496]], "relaxed_in": "r²SCAN", "starting_structure": "a calculated one from the Alexandria database"}, "ground_state": {"method": "r²SCAN", "program": "dft", "energy_above_hull_meV_per_atom": 8, "magnetic_order": "none"}, "notes_on_the_results": {"notes": ["Every transition is moved up by 1.31 eV, which makes the least direct gap 4.00 eV, as in HSE06. That is also its band gap.", "The transition across r²SCAN's least direct gap, at the zone-boundary point k = (0, 0.5, 1), is forbidden or nearly so: its Kane energy 2|p|²/m is under 0.01 eV. The first transition at that point whose mean Kane energy is 1 eV or more lies 2.46 eV higher.", "Direct absorption that is under 1 per μm, but can still matter in a thick piece, begins at the least direct gap of 4.00 eV.", "The polarisations' onsets lie close together: their spread, from where one reaches 1 per μm to where all do, is 0.02 eV.", "Up to 11 eV, the mean ε₂, smoothed by 0.1 eV, has peaks of 1.3 at 5.0 eV, 6.9 at 6.4 eV and 7.0 at 8.2 eV.", "The remaining notes are on the crystal's structure and ground state.", "The crystal lies 8 meV per atom above another structure of this formula, one built by analogy with a form of Pr₂MgPtO₆, in space group P2_1/c."]}, "run_times": {"this_property": ["HSE06 single point (10 atoms, 4×4×4 k-mesh): 10 s on 16 vCPUs (AMD EPYC).", "r²SCAN single point with independent-particle optics (10 atoms, 5×5×5 k-mesh, 101 bands, k·p interpolation between the k-points): 47 s on 4 vCPUs (AMD EPYC).", "r²SCAN single point with independent-particle optics (10 atoms, 5×5×5 k-mesh, 1 k-point for the optics, 45 empty bands): 9 s on 4 vCPUs (AMD EPYC).", "Together these used 6.4 vCPU-minutes."]}}